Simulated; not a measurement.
{"series": "Exchange of X in Ru(dmpd)X with NH3, in the gas", "what_changes": "the ligand X", "about": "These values are gathered from the members' own records, and the series may have further members that aren't given here. A pair of members is compared in the methods that have both. The methods disagree on it if two put it in opposite orders, each by more than any stated margin, and it's otherwise too close to tell if one is within that margin. Signs are counted likewise. A percentage is null where the mean size is within the margin. Agreement between methods doesn't show that they're right.", "quantities": [{"quantity": "the reaction's enthalpy at 298 K, in kJ/mol", "methods_and_checks": ["Single points, in Gaussian bases, on PBE0-D3(BJ) structures, with shared vibrational and spin–orbit terms. CCSD(T) is in a triple-zeta basis, with MP2's correction to quadruple zeta. A member may never have been made. The check that follows covers only the members that are marked as within it. On 30 measured exchange enthalpies (nearly all the mean, per ligand, of replacing all of a centre's halides, methyls or hydrides with HF or water), ωB97M-V is off by a mean of 5 kJ/mol (11%), and passes the marks that were set beforehand."], "members": [{"member": "RuCp(dmpd) (X = Cp)", "ωB97M-V": 244.4, "PBE0-D3(BJ)": 233.0, "r²SCAN-D4": 221.1, "ωB97M(2)": 266.8, "CCSD(T)": 247.1}, {"member": "Ru(MeCp)(dmpd) (X = MeCp, methylcyclopentadienyl)", "ωB97M-V": 246.6, "PBE0-D3(BJ)": 233.9, "r²SCAN-D4": 221.6, "ωB97M(2)": 270.2, "CCSD(T)": 251.0}, {"member": "Ru(EtCp)(dmpd) (X = EtCp, ethylcyclopentadienyl)", "ωB97M-V": 250.4, "PBE0-D3(BJ)": 237.0, "r²SCAN-D4": 224.0, "ωB97M(2)": 274.1, "CCSD(T)": 254.8}, {"member": "Ru(dmpd)2 (X = dmpd, 2,4-dimethylpentadienyl)", "ωB97M-V": 172.5, "PBE0-D3(BJ)": 165.8, "r²SCAN-D4": 161.1, "ωB97M(2)": 203.4, "CCSD(T)": 185.2}], "agreement": {"margin": 4.0, "all methods": {"on_each_member's_sign": {"agree": 4, "disagree": 0}, "on_each_pair's_order": {"agree": 3, "disagree": 0, "too_close_to_tell": 3}}, "PBE0-D3(BJ) against ωB97M-V": {"on_each_member's_sign": {"agree": 4, "disagree": 0}, "on_each_pair's_order": {"agree": 3, "disagree": 0, "too_close_to_tell": 3}, "mean_difference": -11.0, "mean_absolute_difference_as_percent_of_the_mean_size": 4.8, "mean_absolute_difference_in_changes_between_members_as_percent_of_their_mean_size": 9.1}, "r²SCAN-D4 against ωB97M-V": {"on_each_member's_sign": {"agree": 4, "disagree": 0}, "on_each_pair's_order": {"agree": 3, "disagree": 0, "too_close_to_tell": 3}, "mean_difference": -21.5, "mean_absolute_difference_as_percent_of_the_mean_size": 9.4, "mean_absolute_difference_in_changes_between_members_as_percent_of_their_mean_size": 19.8}, "ωB97M(2) against ωB97M-V": {"on_each_member's_sign": {"agree": 4, "disagree": 0}, "on_each_pair's_order": {"agree": 4, "disagree": 0, "too_close_to_tell": 2}, "mean_difference": 25.2, "mean_absolute_difference_as_percent_of_the_mean_size": 11.0, "mean_absolute_difference_in_changes_between_members_as_percent_of_their_mean_size": 10.9}, "CCSD(T) against ωB97M-V": {"on_each_member's_sign": {"agree": 4, "disagree": 0}, "on_each_pair's_order": {"agree": 4, "disagree": 0, "too_close_to_tell": 2}, "mean_difference": 6.05, "mean_absolute_difference_as_percent_of_the_mean_size": 2.6, "mean_absolute_difference_in_changes_between_members_as_percent_of_their_mean_size": 12.7}}}, {"quantity": "the saddle point's enthalpy over the separate reactants at 298 K, in kJ/mol", "methods_and_checks": ["Single points, in Gaussian bases, on PBE0-D3(BJ) structures, with shared vibrational and spin–orbit terms. CCSD(T) is in a triple-zeta basis, with MP2's correction to quadruple zeta. A member may never have been made. The check that follows covers only the members that are marked as within it. A check on 9 measured activation energies (of β-hydride elimination from alkyls of B, Al and Ga, and of the decay of SiH4, Si2H6 and GeH4) missed its marks, as only 5 gave a saddle in PBE0. With ωB97M-V added for such saddles, 9 of the same cases give one, and ωB97M-V is off by a mean of 10 kJ/mol (6.3%), and most on Si2H6, whose saddle lies under its products. Its changes between like molecules are 83% off, and too few are clear for a verdict. Any complex of the two reactants isn't calculated here. Where a Lewis acid meets a base such as NH3 or H2O, the barrier from their complex can be higher by 100 kJ/mol or more."], "members": [{"member": "RuCp(dmpd) (X = Cp)", "note": "In enthalpy the saddle lies below the separate products, so parting those takes more than this barrier.", "ωB97M-V": 201.8, "PBE0-D3(BJ)": 173.3, "r²SCAN-D4": 147.6, "ωB97M(2)": 196.6, "CCSD(T)": 190.4}, {"member": "Ru(MeCp)(dmpd) (X = MeCp, methylcyclopentadienyl)", "note": "In enthalpy the saddle lies below the separate products, so parting those takes more than this barrier.", "ωB97M-V": 207.0, "PBE0-D3(BJ)": 180.2, "r²SCAN-D4": 155.8, "ωB97M(2)": 202.5, "CCSD(T)": 196.9}, {"member": "Ru(EtCp)(dmpd) (X = EtCp, ethylcyclopentadienyl)", "note": "In enthalpy the saddle lies below the separate products, so parting those takes more than this barrier.", "ωB97M-V": 200.5, "PBE0-D3(BJ)": 172.0, "r²SCAN-D4": 145.9, "ωB97M(2)": 194.8, "CCSD(T)": 189.2}, {"member": "Ru(dmpd)2 (X = dmpd, 2,4-dimethylpentadienyl)", "note": "In enthalpy the saddle lies below the separate products, so parting those takes more than this barrier.", "ωB97M-V": 87.2, "PBE0-D3(BJ)": 62.5, "r²SCAN-D4": 43.8, "ωB97M(2)": 83.3, "CCSD(T)": 81.4}], "agreement": {"margin": 4.0, "all methods": {"on_each_member's_sign": {"agree": 4, "disagree": 0}, "on_each_pair's_order": {"agree": 5, "disagree": 0, "too_close_to_tell": 1}}, "PBE0-D3(BJ) against ωB97M-V": {"on_each_member's_sign": {"agree": 4, "disagree": 0}, "on_each_pair's_order": {"agree": 5, "disagree": 0, "too_close_to_tell": 1}, "mean_difference": -27.1, "mean_absolute_difference_as_percent_of_the_mean_size": 15.6, "mean_absolute_difference_in_changes_between_members_as_percent_of_their_mean_size": 3.6}, "r²SCAN-D4 against ωB97M-V": {"on_each_member's_sign": {"agree": 4, "disagree": 0}, "on_each_pair's_order": {"agree": 5, "disagree": 0, "too_close_to_tell": 1}, "mean_difference": -50.9, "mean_absolute_difference_as_percent_of_the_mean_size": 29.2, "mean_absolute_difference_in_changes_between_members_as_percent_of_their_mean_size": 10.1}, "ωB97M(2) against ωB97M-V": {"on_each_member's_sign": {"agree": 4, "disagree": 0}, "on_each_pair's_order": {"agree": 5, "disagree": 0, "too_close_to_tell": 1}, "mean_difference": -4.83, "mean_absolute_difference_as_percent_of_the_mean_size": 2.8, "mean_absolute_difference_in_changes_between_members_as_percent_of_their_mean_size": 1.7}, "CCSD(T) against ωB97M-V": {"on_each_member's_sign": {"agree": 4, "disagree": 0}, "on_each_pair's_order": {"agree": 5, "disagree": 0, "too_close_to_tell": 1}, "mean_difference": -9.65, "mean_absolute_difference_as_percent_of_the_mean_size": 5.5, "mean_absolute_difference_in_changes_between_members_as_percent_of_their_mean_size": 5.0}}}]}